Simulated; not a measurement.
{"title": "Selective deposition: the packing of a layer of PhPO₃H₂ [phenylphosphonic acid] on amorphous HfO₂ with 6.7 OH per nm²", "series": [{"series": "Selective deposition: a layer of PhPO₃H₂ [phenylphosphonic acid] on each surface", "what_changes": "the surface"}, {"series": "Selective deposition: a layer of each inhibitor on amorphous HfO₂ with 6.7 OH per nm²", "what_changes": "the inhibitor"}], "layer": "a layer of PC₆H₅O₃ and H from PhPO₃H₂, held by O–Hf bonds, in place of some of the face's OH", "equation": "PhPO₃H₂ + OH* → PC₆H₅O₃* + H* + H₂O", "notation": "A star marks what is bound to the surface. The bonds to the face that are named or listed are only those of each molecule's largest fragment.", "method": {"slab": "The slab was cut from a glass that the learned potential PET-MAD-S 1.6 quenched from the melt, and that r²SCAN+rVV10 relaxed to zero stress. Its lower part is held, and carries three split water molecules. That potential placed the water, and annealed the slab, and r²SCAN+rVV10 then chose among several forms. For this record DFT relaxed all but the 49 held atoms of the slab's 105 (Hf₂₈H₁₄O₆₃), in a periodic cell of 11.05 by 10.82 Å at 92° (1.19 nm²) that is 32.5 Å high.", "dft": "Plane-wave PAW DFT, with a cutoff of 540 eV (around which the plane waves fade out), the Γ point alone, Gaussian smearing of 0.01 eV and a dipole correction. Each gas is one molecule in a box, at the same cutoff. Structures were converged on r²SCAN+rVV10's own forces, nearly always to 0.04 eV/Å, and to 0.1 unless a doubt says otherwise, by our optimiser, in which a learned potential only chooses the next point. Each energy is then a single point with a search for lower electronic states, magnetic ones included. The values in HSE06-D3(BJ), optB88-vdW, rev-vdW-DF2 and ωB97M-V are such single points on r²SCAN+rVV10's structures, and not those methods' own minima or saddles.", "form": "Its form is the product of a first reaction on the clean face: condensation of its O–H with the face's O–H group, in whose relaxed product other bonds changed too (O–H formed and O–H parted). Our rule on r²SCAN+rVV10's rates picked it as the likeliest to last, of the forms that were calculated.", "search": "Molecules were added one at a time, from 405 starts in all, which the potential PET-MAD (PET-MAD-S 1.6, learned from r²SCAN without spin), with D3(BJ) added, relaxed and ranked. In that search each took the lowest site that was left, and the earlier ones kept theirs, though DFT may have preferred other sites at each coverage. The best were also annealed from 450 K with a second learned potential. At each listed coverage DFT took a few steps from the best few of each search, and relaxed the lowest. A lower packing may exist.", "lower_forms": "In r²SCAN+rVV10, the search for a precursor's reactions on this layer found the cell with 3 molecules 0.15 eV lower and the layer with a hole 0.15 eV lower. DFT relaxed each such form, in which molecules or protons have moved. The energies below are the lowest forms', but the structures, their other properties and the run times are the first search's."}, "known_errors": ["This method's transition states missed our check against measurements: r²SCAN+rVV10 put 18 of 19, mostly of small molecules on silicon and metals, lower against the gas than experiments do, and was off by 0.38 eV on average (76% of their mean size, or 3.7 decades in a rate at 250 °C), and rev-vdW-DF2 by 0.30 eV (59%). A second check judged r²SCAN+rVV10's mean errors by pass marks that we fixed beforehand. Its measurements are mostly of small molecules, and its desorptions mostly of weakly bound ones, near 200 K. The 55 free-energy barriers to desorption from metals were 22% off, mostly too high, which passes, but is no better than guessing one value for all (rev-vdW-DF2 was 30% off, mostly too low, and misses). Without Au and Ag r²SCAN+rVV10's error is 32%, which would miss. The 31 on bare oxides and graphite were 18% off, which passes (rev-vdW-DF2 was 29% off, and misses). The 20 prefactors of desorption were 1.5 decades off, mostly too high, which only just passes, but is no better than guessing one value for all. The 16 free-energy barriers to a first reaction on metals were 26% off, mostly too low, which misses (rev-vdW-DF2 was 26% off, mostly too low, and misses). The 14 free-energy barriers to a layer's decomposition on metals were 51% off, mostly too high, which misses, and is no better than guessing one value for all (rev-vdW-DF2 was 50% off, and misses). The worst was four times too high, in a perfect layer that left its fragments no free site, and 3 more layers gave no value. The 10 chances that a precursor reacts at a collision were 4.2 decades off, too high in 8, which misses, and is no better than guessing one value for all (rev-vdW-DF2 was 4.0 decades off, too high in 8, and misses). About half of those references are our estimates from the dose that saturates a face, whereas the calculation is for its best site. The 12 chances that H₂ or CH₄ reacts at a collision with a metal were 1.6 decades off, too high in 12, which passes (rev-vdW-DF2 was 1.0 decades off, too high in 10, and passes). The 43 full layers' densities were 27% off, which misses. On metals the outcome was right for 42 of 43 molecules that react on heating, and 18 of 27 that leave whole, which misses. Another 5 of its slowest cases hadn't ended. No rate was checked for a precursor of Mo, Ru or Hf, on a native oxide, or for any precursor on a layer.", "Of 30 random early layers that were searched again, twice as hard and from another seed, 28 (nine on conductors) were compared in r²SCAN+rVV10, as the other two had since been given another form. The full layer's count changed in 10 (36%), by one molecule in seven and by two in three, so its density is rough. At the same coverage the mean energy of adding moved by 0.05 eV on average (4% of its mean size), either way. The first molecule's moved by over 0.1 eV in five, and by 0.69 eV (32%) at most.", "This is one patch of 1.2 nm² of one glass, whose sites differ from each other and from other patches'.", "Every molecule takes one form, that of the first on the clean face, and counts only if it lies about as close to the face as that. Later reactions, such as further bonds to the face or cross-links, are left out, as are the barriers to adding each molecule. The cell holds a whole number of molecules, so the density comes in steps of 0.84 per nm². A real layer has disorder and gaps that so small a cell can't show.", "Energies are electronic ones, extrapolated to no smearing, with no zero-point, thermal or entropy terms and no spin–orbit coupling. They hold for this slab and coverage, and the slab's size wasn't varied for this case.", "These are calculated steps on ideal slabs, and no forecast of whether or where a film grows, even where the methods agree. A rule that we built on such steps called 22 of 50 published cases of selective deposition rightly (44%), where always saying “no selectivity” gets 25."], "doubts": ["Some of these results are doubtful; see the notes after them."], "coverages": {"about": "An energy of adding is the equation's, for each molecule that was added since the row before, and is negative where that is favourable. Heights are those of each molecule's top atom above the clean face's four highest heavy atoms. The hidden share and the widest opening (a circle's diameter) are of the molecules' van der Waals spheres, seen from straight above. The spacing is the mean distance to the nearest molecule's foot. Charges are Bader's, for each molecule's largest fragment. All but the energies are r²SCAN+rVV10's.", "in_order": [{"molecules": 0, "per_nm2": 0.0, "protons_on_the_face": {"O–H": 8}, "dipole_e_Å": 0.45, "levels_from_the_vacuum_eV": {"highest_filled": -5.68, "lowest_empty": -1.4}}, {"molecules": 1, "per_nm2": 0.8, "energy_of_adding_eV": {"rev-vdW-DF2": -1.65, "optB88-vdW": -1.82, "HSE06-D3(BJ)": -2.22, "ωB97M-V": -1.96}, "bonds_to_the_face": {"O–Hf": {"for_each_molecule": 2.0, "mean_Å": 2.05}}, "hydrogen_bonds": {"the face's O–H to its O": {"for_each_molecule": 2.0, "mean_Å": 1.93}}, "heights_Å": [4.4], "spacing_Å": 10.8, "hidden_share": 0.29, "widest_opening_Å": 7.6, "charge_e": -1.5, "protons_on_the_face": {"O–H": 8}, "dipole_e_Å": 0.07, "levels_from_the_vacuum_eV": {"highest_filled": -6.35, "lowest_empty": -1.93}}, {"molecules": 2, "per_nm2": 1.7, "bonds_to_the_face": {"O–Hf": {"for_each_molecule": 3.0, "mean_Å": 2.18}, "P–Hf": {"for_each_molecule": 0.5, "mean_Å": 2.77}}, "hydrogen_bonds": {"the face's O–H to its O": {"for_each_molecule": 1.0, "mean_Å": 1.78}}, "heights_Å": [3.8, 5.5], "spacing_Å": 5.4, "hidden_share": 0.6, "widest_opening_Å": 3.8, "charge_e": -1.45, "protons_on_the_face": {"O–H": 8}, "dipole_e_Å": 0.19, "levels_from_the_vacuum_eV": {"highest_filled": -6.24, "lowest_empty": -1.76}}, {"molecules": 3, "per_nm2": 2.5, "bonds_to_the_face": {"O–Hf": {"for_each_molecule": 2.3, "mean_Å": 2.15}}, "hydrogen_bonds": {"the face's O–H to its O": {"for_each_molecule": 1.0, "mean_Å": 1.94}}, "formulas_after_protons_moved": {"PC₆H₆O₃": 1, "PC₆H₅O₃": 2}, "heights_Å": [4.4, 5.2, 5.7], "spacing_Å": 5.2, "hidden_share": 0.75, "widest_opening_Å": 2.6, "charge_e": -1.26, "protons_on_the_face": {"O–H": 7}, "dipole_e_Å": 0.61, "levels_from_the_vacuum_eV": {"highest_filled": -5.54, "lowest_empty": -1.39}}, {"molecules": 4, "is": "the full layer", "bonds_to_the_face": {"O–Hf": {"for_each_molecule": 2.2, "mean_Å": 2.16}}, "hydrogen_bonds": {"the face's O–H to its O": {"for_each_molecule": 1.0, "mean_Å": 2.02}}, "formulas_after_protons_moved": {"PC₆H₆O₃": 2, "PC₆H₅O₃": 2}, "heights_Å": [4.2, 5.2, 5.9, 5.9], "spacing_Å": 4.1, "hidden_share": 0.89, "widest_opening_Å": 1.7, "charge_e": -1.13, "protons_on_the_face": {"O–H": 6}, "dipole_e_Å": 0.6, "levels_from_the_vacuum_eV": {"highest_filled": -5.53, "lowest_empty": -1.44}}, {"molecules": 5, "per_nm2": 4.2, "is": "one more than the full layer", "bonds_to_the_face": {"O–Hf": {"for_each_molecule": 2.4, "mean_Å": 2.21}, "P–Hf": {"for_each_molecule": 0.2, "mean_Å": 2.82}}, "hydrogen_bonds": {"the face's O–H to its O": {"for_each_molecule": 0.8, "mean_Å": 1.79}}, "formulas_after_protons_moved": {"PC₆H₆O₃": 3, "PC₆H₅O₃": 2}, "heights_Å": [4.4, 5.2, 5.7, 6.0, 6.5], "spacing_Å": 4.2, "hidden_share": 0.99, "widest_opening_Å": 0.3, "charge_e": -1.04, "protons_on_the_face": {"O–H": 5}, "dipole_e_Å": 0.69, "levels_from_the_vacuum_eV": {"highest_filled": -5.43, "lowest_empty": -1.44}}]}, "full_layer": {"criterion": "By our own criterion the layer is full once further molecules would each gain over 1.0 eV less than the first, on average. That is, roughly and within bounds of our own, how much more weakly a molecule could bind and still be taken up and stay at 200 °C.", "count_by_each_method_among_the_listed_coverages": {"r²SCAN+rVV10": 3, "rev-vdW-DF2": 4, "optB88-vdW": 4, "HSE06-D3(BJ)": 3, "ωB97M-V": 3}}, "values": [{"quantity": "the energy of adding the first molecule"}, {"quantity": "the mean energy of adding a molecule, up to the full layer", "eV": {"r²SCAN+rVV10": -1.76, "rev-vdW-DF2": -1.49, "optB88-vdW": -1.73, "HSE06-D3(BJ)": -1.95, "ωB97M-V": -1.87}, "agreement": "The slab's 5 methods with dispersion agree on the sign, and span 0.46 eV, or 26% of r²SCAN+rVV10's value."}], "structure": {"about": "The full layer as r²SCAN+rVV10 relaxed it, in Å, without the hydrogens on carbon. The vacuum lies along +z.", "cell_in_the_plane": [[11.05, 0.0], [-0.3, 10.82]], "molecules": ["O 2.78 9.72 16.65; P 2.89 10.52 17.94; O 3.35 11.93 17.57; O 3.83 9.86 18.97; C 1.33 10.40 18.82; C 1.31 10.06 20.17; C 0.12 9.72 20.79; C -1.07 9.69 20.07; C -1.06 10.05 18.73; C 0.12 10.44 18.11; H 0.60 8.72 16.91", "O 6.19 9.31 18.55; P 6.34 7.80 18.35; O 7.38 7.46 17.29; O 4.97 7.22 18.00; C 6.90 7.20 19.95; C 8.19 6.71 20.14; C 8.63 6.36 21.41; C 7.78 6.51 22.50; C 6.49 7.00 22.32; C 6.05 7.34 21.05; H 0.45 4.97 16.85", "O 0.43 2.43 16.69; P -0.99 2.66 17.20; O -2.02 1.57 16.89; O -1.48 4.04 16.69; C -0.80 2.80 18.99; C 0.21 3.64 19.49; C 0.40 3.77 20.86; C -0.42 3.07 21.74; C -1.41 2.23 21.25; C -1.60 2.10 19.88; H 2.82 7.64 17.73", "O 5.94 2.71 17.52; P 6.16 3.63 18.69; O 5.03 4.65 18.79; O 7.53 4.37 18.53; C 6.18 2.71 20.21; C 6.24 1.32 20.18; C 6.23 0.59 21.36; C 6.16 1.26 22.58; C 6.10 2.65 22.62; C 6.11 3.38 21.44; H 8.10 4.20 17.74"], "atoms_of_the_face_that_they_are_bonded_to": "Hf 4.23 5.50 17.04; Hf 10.15 5.03 14.66; Hf 2.39 10.19 14.59; Hf 7.43 6.64 15.35; Hf 8.01 0.37 15.29; Hf 5.01 1.68 15.99; O 0.80 5.08 15.95; Hf 1.93 3.22 15.27; O 0.62 8.38 16.01; O 2.57 6.82 17.28; H 4.84 9.65 18.77"}, "notes_on_the_results": {"doubts": ["A lone molecule's first product reacted further as DFT relaxed it, and the layer is of what it became. In a crowded layer that might not happen."]}, "run_times": ["search for a layer's packing with the learned potential PET-MAD and D3(BJ), 6 runs (121 to 201 atoms): 414 to 920 s each on 32 vCPUs (Intel Xeon).", "r²SCAN+rVV10 relaxation, with the learned potential PET-MAD choosing the steps, 3 runs (105 to 147 atoms): 23 to 491 s each on 16 vCPUs (AMD EPYC, Intel Xeon).", "r²SCAN+rVV10 single point, with a search for lower electronic states, 8 runs (105 to 175 atoms): 104 to 948 s each on 16 vCPUs (AMD EPYC, Intel Xeon).", "anneals by molecular dynamics, and relaxations with a learned potential, and not DFT, 5 runs (119 to 175 atoms): 126 to 199 s each on one shared H100.", "r²SCAN+rVV10 start of a relaxation, with the learned potential PET-MAD choosing the steps, 25 runs (119 to 175 atoms): 51 to 305 s each on 16 vCPUs (AMD EPYC, Intel Xeon).", "r²SCAN+rVV10 relaxation of a molecule in the DFT code, with the learned potential PET-MAD choosing the steps, 2 runs (3 to 17 atoms): 20 to 45 s each on 8 vCPUs (AMD EPYC, Intel Xeon).", "r²SCAN+rVV10 single point of a molecule in the DFT code, with a search for lower electronic states, 2 runs (3 to 17 atoms): 13 to 147 s each on 8 vCPUs (AMD EPYC, Intel Xeon).", "search for a layer's weakest molecule with the learned potential PET-MAD and D3(BJ) (169 atoms): 226 s on 16 vCPUs (AMD EPYC).", "rev-vdW-DF2 single point, with a search for lower electronic states, 7 runs (105 to 175 atoms): 49 to 312 s each on 16 vCPUs (AMD EPYC, Intel Xeon).", "optB88-vdW single point, with a search for lower electronic states, 7 runs (105 to 175 atoms): 62 to 178 s each on 16 vCPUs (AMD EPYC, Intel Xeon).", "HSE06-D3(BJ) single point, with a search for lower electronic states (105 atoms): 21 s on one H200.", "ωB97M-V single point, with a search for lower electronic states (105 atoms): 47 s on one H200.", "HSE06-D3(BJ) single point, with a search for lower electronic states, 6 runs (119 to 175 atoms): 640 to 1,434 s each on 16 vCPUs (AMD EPYC, Intel Xeon).", "ωB97M-V single point, with a search for lower electronic states, 6 runs (119 to 175 atoms): 1,624 to 4,765 s each on 16 vCPUs (AMD EPYC, Intel Xeon).", "rev-vdW-DF2 single point of a molecule in the DFT code, with a search for lower electronic states, 2 runs (3 to 17 atoms): 35 to 44 s each on 8 vCPUs (AMD EPYC, Intel Xeon).", "optB88-vdW single point of a molecule in the DFT code, with a search for lower electronic states, 2 runs (3 to 17 atoms): 46 to 66 s each on 8 vCPUs (Intel Xeon).", "HSE06-D3(BJ) single point of a molecule in the DFT code, with a search for lower electronic states (17 atoms): 85 s on 16 vCPUs (Intel Xeon).", "ωB97M-V single point of a molecule in the DFT code, with a search for lower electronic states (17 atoms): 85 s on 16 vCPUs (AMD EPYC).", "HSE06-D3(BJ) single point of a molecule in the DFT code, with a search for lower electronic states (3 atoms): 51 s on 8 vCPUs (Intel Xeon).", "ωB97M-V single point of a molecule in the DFT code, with a search for lower electronic states (3 atoms): 134 s on 8 vCPUs (Intel Xeon)."]}